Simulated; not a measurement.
{"formula": "Y2Ni3IrAs4", "space_group": "P-4m2", "property": "electric field gradients and quadrupole couplings", "method": {"name": "r²SCAN", "program": "our DFT code", "known_error": "These runs use our DFT code's usual PAW data, as the ground state did."}, "notes": ["The gradients are for atoms at rest. Vzz is the tensor's principal value of largest size. A coupling is the size of eQVzz/h, for the isotope's tabulated quadrupole moment Q (Stone, IAEA, INDC(NDS)-0833, 2021). A site's number counts its element's sites in the structure's order.", "Spin–orbit coupling is left out, which can move the gradients at and beside Ir. In our tests it moved some heavy elements' by next to nothing, and Bi's in Bi₂Se₃ by over half.", "The gradients are those of the magnetic state, whose order, uneven filling of the orbitals or slight distortion can give a site a gradient or an asymmetry that the structure's symmetry forbids. Where it makes a site's atoms differ, the largest is given. An NQR line leaves out the hyperfine field of that order, which would split it."], "caution": "Some of these results are doubtful; see the notes after them.", "structure": {"cell": {"a": 4.169, "c": 9.425}, "sites": [["Y", "2g", 0, 0.5, 0.2538], ["Ni", "1a", 0, 0, 0], ["Ni", "2g", 0, 0.5, 0.6171], ["Ir", "1b", 0.5, 0.5, 0], ["As", "1c", 0.5, 0.5, 0.5], ["As", "1d", 0, 0, 0.5], ["As", "2g", 0, 0.5, 0.8609]], "relaxed_in": "r²SCAN", "starting_structure": "a calculated one from the Alexandria database"}, "values": {"sites": {"Y": {"Vzz_1e21_V_per_m2": 1.3, "asymmetry": 0.83}, "Ni1": {"Vzz_1e21_V_per_m2": null}, "Ni2": {"Vzz_1e21_V_per_m2": -0.83, "asymmetry": 0.32, "isotope": "61Ni", "quadrupole_coupling_size_MHz": 3.26, "highest_NQR_line_MHz": 1.66}, "Ir": {"Vzz_1e21_V_per_m2": -11.1, "asymmetry": 0.0, "Vzz_axis": "along c", "isotope": "191Ir", "quadrupole_coupling_size_MHz": 219, "highest_NQR_line_MHz": 109}, "As1": {"Vzz_1e21_V_per_m2": -9.79, "asymmetry": 0.0, "isotope": "75As", "quadrupole_coupling_size_MHz": 73.6, "highest_NQR_line_MHz": 36.8}, "As2": {"Vzz_1e21_V_per_m2": -9.74, "asymmetry": 0.0, "isotope": "75As", "quadrupole_coupling_size_MHz": 73.2, "highest_NQR_line_MHz": 36.6}, "As3": {"Vzz_1e21_V_per_m2": -2.95, "asymmetry": 0.58, "isotope": "75As", "quadrupole_coupling_size_MHz": 22.2, "highest_NQR_line_MHz": 11.7}}}, "ground_state": {"method": "r²SCAN", "program": "our DFT code", "energy_above_hull_meV_per_atom": 98, "magnetic_order": "antiferromagnetic", "kind_of_order_is_decided_in_this_method": false}, "notes_on_the_results": {"notes": ["In 10²¹ V/m², Vzz comes out as +2.05 (asymmetry 0.00) at Ni1. That isn't given as a value, since it changes much with the k-points.", "By Löwdin's projections in our DFT code, Ir's d orbitals hold 8.19 electrons, and dxy + dx²−y² − (dxz + dyz)/2 − dz² is −0.05, with z along the axis of Vzz. These counts move charge from anions to cations, so they compare only between sites with like neighbours, and to about 0.03 electron. A positive imbalance makes Vzz more positive, but uneven p orbitals, which aren't counted, often outweigh it.", "The gradient at Ir is less sure than the known error says.", "The gradient at Ni2 is less sure than the known error says. In our repeats of gradients over 0.3 × 10²¹ V/m² that passed our other checks, our DFT code's and VASP's sizes differed by over a quarter at 17 of 48 sites of Ni, against 4% of the sites of most other elements.", "At Y, Ni2, As1, As2 and As3, a coarser mesh of k-points may change the gradient by up to a quarter, or by 0.04 × 10²¹ V/m² where it is small.", "Where the asymmetry is near 1, Vzz's sign and axis say little.", "The remaining notes are on the crystal's structure and ground state.", "The magnetic order is undecided, since the lowest states are too close to rank with confidence. DFT often gives a metal weak moments that the real one lacks, so this one's may not be real."]}, "run_times": {"this_property": ["Our DFT code, r²SCAN single point with electric field gradients (20 atoms, 576 k-points, spin-polarised): 2.9 min on 16 vCPUs (Intel Xeon).", "Our DFT code, r²SCAN single point with electric field gradients on a coarser k-mesh as a check (20 atoms, 288 k-points, spin-polarised): 9.0 min on 4 vCPUs (Intel Xeon).", "Our DFT code, r²SCAN single point (20 atoms, 288 k-points, spin-polarised): 67 s on 16 vCPUs (AMD EPYC).", "Together these used 1.7 vCPU-hours."]}}